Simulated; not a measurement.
{"formula": "BaZn2O3", "space_group": "Immm", "property": "point defect", "of": {"defect": "F on O's site", "site": ["O", "2c", 0.5, 0.5, 0]}, "method": {"name": "r²SCAN supercell at one k-point, searched from several starting structures in PBEsol, relaxed in VASP, given its energies by single points in our DFT code, corrected for its size, and set against HSE06's band edges", "program": "VASP 6.6.1 for the supercells' structures, with our DFT code for their energies, our DFT code for the band edges and the permittivity, and pydefect 0.10.1 for the correction", "known_error": "Twenty donors' levels were 0.15 eV from measured ones on average, but the seven deeper than 0.1 eV were 0.4 off and the worst 1.4; formation energies were 0.5 eV off for Schottky and Frenkel pairs, nearly all in halides, and a like calculation of neutral oxygen vacancies was 0.8 eV off. All those tests but the oxygen vacancies' had VASP's energies for the supercells, and not our DFT code's. The cells weren't relaxed again in our DFT code, which would usually change the energies only slightly."}, "notes": ["The remaining notes are on the crystal's structure and ground state.", "The gap of an oxide of Zn, Cd, In or tetravalent Sn in r²SCAN is often half the real one."], "caution": "Some of these results are doubtful; see the notes after them.", "values": {"host_band_gap_eV": 3.15, "stable_charges": [1, 0], "further_charges_may_be_stable": true, "transition_levels": [{"charges": "+1/0", "above_valence_band_eV": 3.14, "below_conduction_band_eV": 0.01, "kind": "shallow donor"}], "formation_energy_with_fermi_level_at_valence_band_top_eV": {"+1": -1.27, "0": 1.87}, "formation_energy_with_fermi_level_in_mid_gap_eV": 0.31, "growth_for_these_energies": {"favours_the_defect": "most", "chemical_potentials_from_elements_at_0_K_eV": {"F": -5.0, "O": -3.24}, "in_equilibrium_with": ["the phases into which the crystal would decompose, in its place", "solid ZnO from the Materials Project", "solid BaZnO₂ from the Materials Project", "solid BaF₂ from the Materials Project", "solid BaZn₁₃ from the Materials Project"]}}, "structure": {"cell": {"a": 3.531, "b": 4.31, "c": 10.47}, "sites": [["Ba", "2a", 0, 0, 0], ["Zn", "4i", 0, 0, 0.3111], ["O", "2c", 0.5, 0.5, 0], ["O", "4j", 0.5, 0, 0.2146]], "relaxed_in": "r²SCAN", "starting_structure": "a calculated one from the Alexandria database"}, "ground_state": {"method": "r²SCAN", "program": "our DFT code", "energy_above_hull_meV_per_atom": 23, "magnetic_order": "none"}, "notes_on_the_results": {"notes": ["Charges from +1 to −1 were calculated, in a supercell of 54 atoms whose images lie 9.9 Å apart. There, at one mean-value k-point, away from Γ, VASP relaxed ten defect structures with PBEsol, and then, with r²SCAN, the best at each charge that the defect held. A relaxation stops, often at its first step in the second functional, once it is predicted to gain under 4 meV more in the first or 8 meV in the second, and that gain is counted. One that runs out of steps may have up to 50 meV left. The size correction (after Kumagai and Oba) uses a static permittivity of 16 to 39 by axis. Of two sites it is on the one that is lowest at a charge of +1, by 0.01 eV in PBEsol. Its other charges were started only there, and on another site its levels may differ.", "Aligned by the mean electrostatic potential, HSE06's valence-band top lies 0.84 eV below r²SCAN's, and its conduction-band bottom 0.24 eV above r²SCAN's, whose gap is 2.07 eV with the supercell's settings. Unless it is said below, a deep level stays put while those edges move, so its depth changes by that edge's shift.", "The formation energies and levels are from single points in our DFT code with r²SCAN, at the same k-point, on the structures that VASP relaxed: the perfect cell's and the defect's at a charge of +1. The elements' energies are our DFT code's too, as the chemical potentials are. The structures, the spins, the orbitals that decide which states count and the band masses are VASP's. So are r²SCAN's own gap and band edges above.", "The level (+1/0) is shallow: no deeper state of its electron was found by a search that began in PBEsol, and a hydrogen-like model with a calculated band mass of 0.32 free-electron masses binds it by under 0.01 eV.", "At a charge of +1, it has 2 Zn at 2.14 Å and 4 Ba at 2.86 Å, where O had 2 Zn at 1.98 Å and 4 Ba at 2.79 Å.", "These energies put the crystal 23 meV per atom above its competing phases of other formulas, which is within the functional's error, so it is taken as level with them, which narrows the chemical potentials' range or fixes them.", "At a charge of −1 the extra electrons spread widely from each of the search's usual starting structures that settled in PBEsol, whose conduction band lies too low. So three distorted starting structures were relaxed again at a k-point where that band lies 0.47 eV higher. None gave a settled structure with those electrons localised in the gap. A DX centre isn't ruled out.", "F₂ and O₂ are taken as no richer than at 1000 K and 1 bar, and all else is at 0 K. With the Fermi level less than 1.27 eV above the valence-band top its energy is below zero, so it would form until it had pushed the Fermi level back.", "Only the nearest neighbours are listed, so longer bonds may be left out. HSE06 often makes so wide a gap too narrow, by a few tenths of an eV or, in the widest, by over 2 eV, so levels may lie further from one edge or both than is given, and one just inside the true gap may be missed. The edges' error also passes into the formation energies of charged states, and of those with a shallow or localised carrier."]}, "run_times": {"this_property": ["Our DFT code, r²SCAN single point, 3 runs: from 3 s (6 atoms, 128 k-points) to 35 s (54 atoms, 1 k-point, charged cell) on 4 vCPUs, summing to 72 s.", "Our DFT code, HSE06 single point (6 atoms, 128 k-points): 16 s on 16 vCPUs (AMD EPYC).", "Our DFT code, r²SCAN single point with band energies (6 atoms, 243 k-points, bands at 4 k-points): 7 s on 4 vCPUs (Intel Xeon).", "Our DFT code, r²SCAN DFPT Γ-point phonons, permittivity and Born charges with their ground state (6 atoms, 200 k-points, further k-points of its own for the field's response): 15 s on 16 vCPUs (AMD EPYC).", "pydefect, finite-size charge corrections, 9 runs: 2 to 3 s each on 4 vCPUs (AMD EPYC), summing to 19 s.", "Its runs, timed or not, include those on the perfect crystal, and any on an element, but not those behind its hull of competing phases."]}}